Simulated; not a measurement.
{"formula": "SrCa2TeO6", "space_group": "R-3", "property": "spin–orbit splittings at the band edges", "method": {"name": "r²SCAN with spin–orbit coupling", "program": "dft", "known_error": "In our tests on 11 semiconductors with no atom heavier than tellurium, r²SCAN's split-off energies were typically 5% under the measured ones (in Carrier and Wei, arXiv:cond-mat/0403409), while its gaps are usually too narrow, and its spin splittings have had only one test against measurement (Sakano et al., arXiv:1205.3005)."}, "notes": ["The bands, and so the gap, were made self-consistent with spin–orbit coupling, with no atom moved.", "The crystal has an inversion, which with time reversal keeps every level twofold, so no band's spins are split.", "Coordinates of k are in the reciprocal axes of the conventional cell.", "The remaining notes are on the crystal's structure and ground state.", "The gap in r²SCAN is typically 20 to 30% too narrow, by our tests."], "values": {"r²SCAN_gap_without_the_coupling_eV": 4.12, "r²SCAN_gap_with_the_coupling_eV": 4.12, "valence_top_at": "zone-boundary point k = (0.5, 0, 0.5)", "conduction_bottom_at": "Γ", "valence_spin_splitting_meV": 0, "valence_spin_splitting_coefficient_α_eV_Å": 0, "conduction_spin_splitting_meV": 0, "conduction_spin_splitting_coefficient_α_eV_Å": 0}, "structure": {"cell": {"a": 5.924, "c": 14.107}, "sites": [["Sr", "3a", 0, 0, 0], ["Ca", "6c", 0, 0, 0.2769], ["Te", "3b", 0, 0, 0.5], ["O", "18f", 0.0174, 0.2709, 0.5815]], "relaxed_in": "r²SCAN", "starting_structure": "a calculated one from the Open Quantum Materials Database"}, "ground_state": {"method": "r²SCAN", "program": "dft", "energy_above_hull_meV_per_atom": 87, "magnetic_order": "none"}, "notes_on_the_results": {"notes": ["Without the coupling, neither edge is a threefold level that lies clear of the other bands, so no split-off energy is given."]}, "run_times": {"this_property": ["r²SCAN+SOC single point with band energies (10 atoms, 4×4×4 k-mesh, with a search for the band edges over many further k-points): 8 s on 16 vCPUs (AMD EPYC)."]}}